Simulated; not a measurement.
{"formula": "C2H3CuN4S", "space_group": "P2_1/c", "property": "effective masses", "method": {"name": "r²SCAN+rVV10 without spin–orbit coupling or phonons, as the bare bands' conductivity masses, averaged over each edge's carriers at 300 K", "program": "The DFT code and BoltzTraP2 26.3.1"}, "notes": ["The layers lie in the bc plane.", "A carrier's mass is the harmonic mean over directions.", "The distance to the next band is the least at one k-point, among the states within 0.1 eV of the edge.", "Coordinates of k are in the reciprocal axes of the conventional cell.", "The remaining notes are on the crystal's structure and ground state.", "Another structure of this formula may hold other molecules, as an isomer does, and then isn't a form of the same compound.", "r²SCAN+rVV10 puts Cu's and Ag's filled d levels too high, so such a compound's gap is typically 0.6 to 1.1 eV too narrow, and can close."], "caution": "Some of these results are doubtful; see the notes after them.", "structure": {"cell": {"a": 7.529, "b": 6.457, "c": 10.766, "beta": 117.52}, "sites": [["Cu", "4e", 0.0085, 0.0929, 0.1583], ["C", "4e", 0.2134, 0.0156, 0.4648], ["C", "4e", 0.4313, 0.6934, 0.6193], ["N", "4e", 0.0738, 0.1892, 0.9168], ["N", "4e", 0.1214, 0.1497, 0.359], ["N", "4e", 0.1345, 0.2299, 0.0509], ["N", "4e", 0.223, 0.0847, 0.5841], ["H", "4e", 0.33, 0.6835, 0.6656], ["H", "4e", 0.447, 0.1991, 0.3228], ["H", "4e", 0.4925, 0.5408, 0.6186], ["S", "4e", 0.2963, 0.7244, 0.9389]], "relaxed_in": "r²SCAN+rVV10", "starting_structure": "a measured one from the Crystallography Open Database"}, "values": {"electron_mass_mₑ": 4.2, "electron_masses_by_direction_mₑ": {"along b": 2.9, "at 12° from a": 3.1, "at 12° from the normal to the ab plane": 23}, "electron_mass_within_layers_mₑ": 4.9, "electron_density_of_states_mass_mₑ": 6.2, "effective_density_of_conduction_states_at_300_K_per_cm3": 3.9e+20, "conduction_bottom_at": "near k = (0, 0.08, 0)", "distance_to_the_next_conduction_band_eV": 0.0, "hole_mass_mₑ": 2.4, "hole_masses_by_direction_mₑ": {"along b": 1.5, "at 6° from the normal to the bc plane": 2.8, "at 6° from c": 4.1}, "hole_mass_within_layers_mₑ": 2.2, "hole_density_of_states_mass_mₑ": 2.3, "effective_density_of_valence_states_at_300_K_per_cm3": 8.8e+19, "valence_top_at": "zone-boundary point k = (0.5, 0, 0)", "distance_to_the_next_valence_band_eV": 0.03}, "ground_state": {"method": "r²SCAN+rVV10", "program": "dft", "energy_above_hull_meV_per_atom": 314, "magnetic_order": "none"}, "notes_on_the_results": {"notes": ["The remaining notes are on the crystal's structure and ground state.", "Its volume ends 5% smaller than in the measured structure from which it began. The calculation leaves out thermal and zero-point expansion.", "Another structure of this formula, a measured one (COD 8107007) in space group P2_1/c too but with its atoms arranged differently, lies 28 meV per atom below the crystal."], "on_the_method": {"known_error": "We have no test on bands as narrow as its electrons', whose masses depend strongly on the functional, and whose real carriers often hop as small polarons, while in our tests the holes' masses of nine semiconductors were 13% off HSE06's."}}, "run_times": {"this_property": ["r²SCAN+rVV10 single point with band energies, 5 runs (44 atoms, 24 k-points): from 17 s (bands at 39 k-points) to 44 s (bands at 320 k-points) on 16 vCPUs (AMD EPYC), summing to 2.9 min.", "BoltzTraP2, band interpolation and Boltzmann transport (44 atoms, 9 bands, 528 irreducible k-points): 5 s on 4 vCPUs (AMD EPYC).", "Together these used 47 vCPU-minutes."]}}